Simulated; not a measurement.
{"formula": "WMn4Ru", "space_group": "F-43m", "property": "electric field gradients and quadrupole couplings", "method": {"name": "r²SCAN", "program": "dft", "known_error": "In our tests on 74 crystals, none a known magnet or with a U, 83 quadrupole couplings lay typically 10% from the measured ones, but small ones can be far off, and in four salts with nearly degenerate d orbitals Fe's Mössbauer splittings were mostly 1.6 to 3 times too large."}, "notes": ["The gradients are for atoms at rest. Vzz is the tensor's principal value of largest size. A coupling is the size of eQVzz/h, for the isotope's tabulated quadrupole moment Q (Stone, IAEA, INDC(NDS)-0833, 2021).", "Spin–orbit coupling is left out, which can move the gradients at and beside W. In our tests it moved some heavy elements' by next to nothing, and Bi's in Bi₂Se₃ by over half.", "We haven't compared a gradient at W with measurement, so the known error doesn't cover it.", "The gradients are those of the magnetic state, whose order, uneven filling of the orbitals or slight distortion can give a site a gradient or an asymmetry that the structure's symmetry forbids. Where it makes a site's atoms differ, the largest is given. An NQR line leaves out the hyperfine field of that order, which would split it.", "The remaining notes are on the crystal's structure and ground state.", "r²SCAN can give a metal moments that are too large, or that the real one lacks, and can choose the wrong order."], "caution": "Some of these results are doubtful; see the notes after them.", "values": {"sites": {"W": {"Vzz_1e21_V_per_m2": -11.3, "asymmetry": 0.0}, "Mn": {"Vzz_1e21_V_per_m2": -3.37, "asymmetry": 0.03, "Vzz_axis": "towards a neighbouring Mn", "isotope": "55Mn", "quadrupole_coupling_size_MHz": 26.9, "highest_NQR_line_MHz": 8.07}, "Ru": {"Vzz_1e21_V_per_m2": -1.45, "asymmetry": 0.0, "isotope": "101Ru", "quadrupole_coupling_size_MHz": 16.2, "highest_NQR_line_MHz": 4.85}}}, "structure": {"cell": {"a": 6.711}, "sites": [["W", "4a", 0, 0, 0], ["Mn", "16e", 0.6246, 0.6246, 0.6246], ["Ru", "4c", 0.25, 0.25, 0.25]], "relaxed_in": "r²SCAN", "starting_structure": "a calculated one from the Alexandria database"}, "ground_state": {"method": "r²SCAN", "program": "dft", "energy_above_hull_meV_per_atom": 237, "magnetic_order": "antiferromagnetic"}, "notes_on_the_results": {"notes": ["Among the atoms of Mn, Vzz lies along 4 different directions.", "By Löwdin's projections, Mn's d orbitals hold 5.82 electrons, and dxy + dx²−y² − (dxz + dyz)/2 − dz² is −0.17, with z along the axis of Vzz. These counts move charge from anions to cations, so they compare only between sites with like neighbours, and to about 0.03 electron. A positive imbalance makes Vzz more positive, but uneven p orbitals, which aren't counted, often outweigh it.", "At W and Ru, a coarser mesh of k-points may change the gradient by up to a quarter, or by 0.04 × 10²¹ V/m² where it is small.", "The remaining notes are on the crystal's structure and ground state.", "In its magnetic order, a distortion strains the crystal by up to 1.5%, which is averaged out in the structure that is given."]}, "run_times": {"this_property": ["r²SCAN single point with electric field gradients, 2 runs (6 atoms, spin-polarised): 77 s (2,400 k-points) and 1.9 min (17×17×17 k-mesh) on 16 vCPUs (AMD EPYC).", "r²SCAN single point (6 atoms, 1,152 k-points, spin-polarised): 2.8 min on 4 vCPUs (AMD EPYC).", "Together these used 61 vCPU-minutes."]}}